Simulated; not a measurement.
{"step": "Ga–H + H in a bond of the channel → bare Ga + H₂, in a cell of charge +1", "site": "a dangling bond on Ga, backed by three As", "place": "0.8 Å into the In₀.₅Ga₀.₅As from interface 2, the lower (110) face of In₀.₅Ga₀.₅As under Al₂O₃", "stack": "Al₂O₃ on In₀.₅Ga₀.₅As(110)", "series": ["H that takes the H off one passivated site (at H118, a dangling bond on Ga, backed by three As) in a stack of Al₂O₃ on In₀.₅Ga₀.₅As(110), by that H", "the step X–H + H in a bond of the channel → bare X + H₂, in a cell of charge +1 (X is the site's own atom), at the dangling bonds in a stack of Al₂O₃ on In₀.₅Ga₀.₅As(110)"], "model": "The clean cell has 262 atoms and is 11.8 × 12.5 Å in the plane. It repeats 18 Å of In₀.₅Ga₀.₅As and 12 Å of amorphous Al₂O₃, with no vacuum. The cell is a periodic stack of 18 Å of In₀.₅Ga₀.₅As(110), at its own r²SCAN lattice in the plane, and 12 Å of amorphous Al₂O₃, of about 3.2 g/cm³. The alloy is ordered, with In and Ga in alternate (110) planes, and Ga in the outer ones. The channel's two faces have 8 Ga–O, 4 As–Al, 2 Ga–H and 2 As–H bonds. The film has just enough oxygen to close every shell. The learned potentials NEP89 and PET-MAD melted the film and cooled it over about 110 ps, with restraints that kept the faces' chosen bonds, the layers and a small dipole, and kept it from crystallising. It was chosen from several such quenches for a clean gap and a weak field in the channel, in r²SCAN. r²SCAN made and undid 12 defects in it, to let it settle, and relaxed its atoms and its period. A real interface has many local structures, and this is only one model. Its faces' As was allowed to bond to the film's metal but not to O, which sets a large dipole. Six As and two Ga atoms there are threefold. In HSE06 the film's bands, and probably its defects' levels with them, lie 1.5 eV lower against the channel than on a cation-terminated (001) face, and the barrier for electrons is 1.2 eV in place of 2.8. Measured barriers are nearer the latter.", "method": "Plane-wave PAW DFT in our DFT code, with waves that fade out about a cutoff of 510 eV and end at 561, the one k-point (¼, ¼, ¼) and 0.01 eV of Gaussian smearing. A model of springs sketched routes for this step, with its possible partners and the sides from which they meet. A learned potential followed those, and proposed 4 routes. The meta-GGA r²SCAN took a single point at each one's top, and relaxed the ends of each, with all atoms free in a fixed lattice. It ran a climbing-image nudged elastic band of five inner images on 3 of them, and the one with about the lowest top is given, with a preference for the named bonds and for low ends. The screened hybrid HSE06 then relaxed that route's ends and band again. The values in the double range-separated hybrid HISS are single points on HSE06's structures. A charge's periodic images are removed by this study's own solution of Komsa and Pasquarello's model for layered dielectrics. A band edge is the bulk's in the same functional, lined up by the potential in its layer. Every functional's start, top and end were solved with a search for lower electronic states. This is one step at one site of one model, and another mechanism can be lower. The energies have no vibrations, tunnelling or temperature.", "known_errors": "Against 10 measured activation energies of H₂'s reaction with dangling bonds and of the H's loss, with zero-point terms, HSE06 was 0.35 eV off on average (16% of their size). That missed our marks, but beat predicting no change between like cases. The others' mean misses were: HISS 0.36 eV (17%), r²SCAN 0.39 eV (18%). At the Si and Ge of a channel, its barriers counted from H₂ in the gas were on average 0.33 eV too low (21%), and its energies to free an H atom 0.48 eV too high (18%). Some of the measured barriers count from H₂ dissolved in the oxide, which could move that first error by 0.1 eV (6%) either way. Those are all in Si, SiGe, SiC or SiO₂, and no other material's, passivant's or step's energy was checked. This stack's HSE06 barrier for holes from In₀.₅Ga₀.₅As into amorphous Al₂O₃, as a mean over its interfaces, is 1.04 eV (39%) over one laboratory's measurement. This stack's HSE06 barrier for electrons from the valence edge of In₀.₅Ga₀.₅As into amorphous Al₂O₃, as a mean over its interfaces, is 1.63 eV (48%) under the median of 2 laboratories' measurements. In 162 cases drawn at random, a wider search from another seed found a top over 0.1 eV lower in r²SCAN for 11, by up to 1.05 eV (65% of its barrier). In 124 cases, VASP's r²SCAN barrier on the same structures differed by 0.01 eV on average (0.9%). A site alone was relaxed once from the clean stack's structure, with no search for lower forms. ", "notes": ["In HSE06 and r²SCAN H264 starts on As12 alone, and not midway in a bond."], "conventions": "The reaction energy is the end's less the start's. Each is this route's own local minimum, with the reactants or the products side by side, and their lowest form can lie well under it. Atoms keep their numbers in the clean stack, but for added ones and the site's own H, which follow those, and z runs across the layers. Each near atom is given in one periodic image, so a bond may cross the cell's edge. An IAO charge is an atom's charge in our DFT code's intrinsic atomic orbitals. This thin cell's gap is wider than the bulk's, so it can hold a carrier on atoms that it would leave in a thick layer.", "bonds_in_HSE06": {"broken": ["Ga5–H263", "As12–H264"], "formed": ["H263–H264"]}, "barrier_eV": {"HSE06": 0.93, "HISS": 1.17, "r²SCAN": 0.85}, "reverse_barrier_eV": {"HSE06": 1.2, "HISS": 1.35, "r²SCAN": 1.12}, "reaction_energy_eV": {"HSE06": -0.27, "HISS": -0.18, "r²SCAN": -0.26}, "eV over the neutral dangling bond alone, H₂ in the gas and a hole at the valence edge of In₀.₅Ga₀.₅As": {"start": {"HSE06": -0.91, "HISS": -1.25, "r²SCAN": -0.65}, "top": {"HSE06": 0.02, "HISS": -0.09, "r²SCAN": 0.2}, "end": {"HSE06": -1.18, "HISS": -1.43, "r²SCAN": -0.91}}, "agreement_of_the_functionals": {"spread_of_the_barrier": "0.32 eV, or 34% of HSE06's barrier", "all_give_the_reaction_energy_one_sign": true}, "paths": {"HSE06": {"distance_along_it_angstrom": [0.0, 0.98, 2.09, 2.84, 3.61, 4.34, 5.07], "uncorrected_energy_eV": [0.0, 0.17, 0.92, 0.03, -0.21, -0.27, -0.27], "lengths_angstrom": {"Ga5–H263": [1.57, 1.58, 1.77, 2.32, 2.66, 2.83, 2.92], "As12–H264": [1.51, 1.51, 1.72, 2.29, 2.64, 3.02, 3.2], "In21–H264": [3.56, 3.38, 3.07, 3.18, 3.37, 3.54, 3.7], "H263–H264": [3.4, 2.55, 1.23, 0.76, 0.75, 0.75, 0.75]}}, "r²SCAN": {"distance_along_it_angstrom": [0.0, 0.98, 2.06, 2.79, 3.51, 4.23, 5.04], "uncorrected_energy_eV": [0.0, 0.17, 0.85, 0.06, -0.19, -0.25, -0.26], "lengths_angstrom": {"Ga5–H263": [1.57, 1.58, 1.75, 2.3, 2.59, 2.85, 2.91], "As12–H264": [1.51, 1.51, 1.71, 2.27, 2.62, 3.01, 3.23], "In21–H264": [3.59, 3.39, 3.08, 3.19, 3.36, 3.53, 3.71], "H263–H264": [3.41, 2.55, 1.27, 0.76, 0.75, 0.75, 0.75]}}}, "hydrogen's_vibrations_in_r²SCAN": {"moving_atoms_with_all_others_held": ["H263", "H264"], "harmonic_modes_per_cm": {"start": [505, 537, 554, 562, 1851, 2173], "top": ["1174i", 532, 752, 854, 965, 1367], "end": [113, 221, 349, 376, 547, 4233]}, "zero_point_energy_to_add_eV": {"barrier": {"H": -0.106, "D": -0.075}, "reverse_barrier": {"H": -0.085, "D": -0.06}, "reaction_energy": {"H": -0.021, "D": -0.015}}}, "rates": {"about": "Estimates as (kT/h) exp(−barrier/kT), with any zero-point term above, and with no entropy or tunnelling. They are for atoms that already lie as at that end, so the supply of a reactant isn't in them. A barrier under 0.15 eV has none, nor has a path with no top between its ends, or an end that is held or that lies over a dip. The isotope ratio is from the harmonic partition functions of the modes above. An error of 0.1 eV is a factor of 18 at 125 °C, and of 6 at 400 °C.", "forward at 125 °C": {"log10_per_second": {"HSE06": 2.5, "HISS": -0.5, "r²SCAN": 3.5}, "spread_in_decades": 4.0, "rate_over_that_with_D_for_every_moving_H": 2.9}, "forward at 400 °C": {"log10_per_second": {"HSE06": 7.0, "HISS": 5.2, "r²SCAN": 7.6}, "spread_in_decades": 2.4, "rate_over_that_with_D_for_every_moving_H": 2.0}, "reverse at 125 °C": {"log10_per_second": {"HSE06": -1.2, "HISS": -3.1, "r²SCAN": -0.2}, "spread_in_decades": 2.9, "rate_over_that_with_D_for_every_moving_H": 4.0}, "reverse at 400 °C": {"log10_per_second": {"HSE06": 4.8, "HISS": 3.7, "r²SCAN": 5.4}, "spread_in_decades": 1.7, "rate_over_that_with_D_for_every_moving_H": 2.7}}, "electrons_in_HSE06": {"gap of In₀.₅Ga₀.₅As, eV": 0.52, "start": {"iao_charges": {"H263": -0.12, "H264": 0.03, "Ga5": 0.08, "As12": -0.04, "In21": 0.26}}, "top": {"iao_charges": {"H263": -0.13, "H264": 0.09, "Ga5": 0.14, "As12": -0.15, "In21": 0.25}, "localised orbitals over the valence edge of In₀.₅Ga₀.₅As": [{"eV": 1.14, "spin": "both", "filling": 0.0, "largest_shares": {"Ga10": 0.1, "As12": 0.07, "As22": 0.06, "H264": 0.06}}]}, "end": {"iao_charges": {"H263": 0.05, "H264": -0.01, "Ga5": 0.24, "As12": -0.24, "In21": 0.25}}}, "ends_in_HSE06": {"start": [{"atom": "H263", "bonds_angstrom": {"Ga5": 1.574}}, {"atom": "H264", "bonds_angstrom": {"As12": 1.508}}, {"atom": "Ga5", "bonds_angstrom": {"H263": 1.574, "As17": 2.493, "As6": 2.53, "As1": 2.532}, "bond_angles_degrees": [103.5, 108.0, 108.3, 108.9, 112.3, 115.6]}, {"atom": "As12", "bonds_angstrom": {"H264": 1.508, "Ga11": 2.443, "Ga10": 2.459, "In21": 2.67}, "bond_angles_degrees": [105.5, 106.5, 107.2, 111.1, 111.9, 114.2]}, {"atom": "In21", "bonds_angstrom": {"As17": 2.574, "As16": 2.591, "As32": 2.613, "As12": 2.67}, "bond_angles_degrees": [98.1, 108.7, 109.2, 110.3, 114.4, 115.6]}], "end": [{"atom": "H263", "bonds_angstrom": {"H264": 0.753}}, {"atom": "H264", "bonds_angstrom": {"H263": 0.753}}, {"atom": "Ga5", "bonds_angstrom": {"As17": 2.434, "As6": 2.465, "As1": 2.468}, "bond_angles_degrees": [113.3, 122.6, 122.9]}, {"atom": "As12", "bonds_angstrom": {"Ga11": 2.423, "Ga10": 2.433, "In21": 2.623}, "bond_angles_degrees": [95.2, 97.3, 97.6]}, {"atom": "In21", "bonds_angstrom": {"As16": 2.621, "As32": 2.622, "As12": 2.623, "As17": 2.631}, "bond_angles_degrees": [102.6, 107.0, 109.0, 110.6, 111.2, 115.5]}]}, "near_atoms_in_HSE06_angstrom": {"start": {"H264": [1.03, 0.76, -0.47], "H263": [-1.67, -1.29, -0.4], "As12": [1.71, 0.73, 0.88], "Ga5": [-2.78, -1.33, 0.72], "In21": [0.02, 0.69, 2.95], "O117": [-1.56, 2.34, -1.67], "Ga11": [3.17, -1.23, 0.9], "As17": [-1.47, -1.41, 2.84], "O202": [-0.94, -1.76, -3.09], "Al257": [-2.58, 1.36, -2.67], "As7": [1.95, -3.41, 0.67], "Ga10": [3.22, 2.67, 0.98], "Al221": [0.62, -3.89, -1.35], "O213": [1.41, -2.9, -2.69], "As6": [-4.26, 0.7, 0.43], "O146": [0.82, 2.6, -3.24], "As16": [-1.5, 2.78, 2.85], "O122": [4.16, -0.62, -0.83], "O208": [1.21, -0.18, -4.1], "Al128": [0.53, -1.89, -3.89], "O209": [3.12, 1.15, -2.86], "O233": [-3.42, -0.24, -2.74], "Al255": [-2.53, -1.59, -3.54], "Al179": [4.36, 1.04, -1.56], "O207": [-0.89, -4.65, -1.15], "O121": [4.25, 2.61, -0.7], "As1": [-4.21, -3.39, 0.39], "As32": [1.78, 0.72, 4.87], "In15": [-5.56, 0.7, 2.7], "In18": [-5.59, -3.4, 2.63]}, "top, those over 0.1 Å from the start": {"H264": [0.0, 0.0, 0.0], "H263": [-1.07, -0.61, -0.03], "As12": [1.46, 0.6, 0.67], "Ga5": [-2.53, -1.09, 0.85], "In21": [0.2, 0.73, 2.97], "As17": [-1.33, -1.35, 2.97], "Ga10": [3.03, 2.59, 0.89], "As6": [-4.12, 0.8, 0.41], "As1": [-3.94, -3.21, 0.33], "As32": [1.88, 0.75, 4.94], "In18": [-5.49, -3.33, 2.51]}, "end, those over 0.1 Å from the start": {"H264": [-0.78, -1.4, -0.1], "H263": [-0.98, -1.48, -0.83], "As12": [1.53, 0.75, 0.43], "Ga5": [-3.06, -1.34, 1.21], "In21": [0.27, 0.74, 2.73], "Ga11": [3.07, -1.07, 0.89], "As17": [-1.31, -1.35, 2.9], "Ga10": [3.12, 2.52, 0.95], "As16": [-1.41, 2.74, 2.9]}}, "other_routes_in_r²SCAN": ["Its top lies 0.03 eV over the given one's.", "Its top lies 0.06 eV over the given one's."], "run_times": ["r²SCAN relaxation in our DFT code (262 atoms): 150 s on 16 vCPUs (AMD EPYC).", "r²SCAN single point with a search for lower states in our DFT code, 5 runs (261 to 263 atoms): 126 to 379 s each on 32 vCPUs (AMD EPYC, Intel Xeon).", "sketches of the reaction's routes from a model of springs, 2 runs: 5 s each on 2 vCPUs (AMD EPYC).", "searches for saddles and their ends with a learned potential, and not DFT, 2 runs (263 atoms): 49 to 57 s each on one shared H100.", "r²SCAN single point in our DFT code, 12 runs (263 atoms): 63 to 416 s each on 16 vCPUs (AMD EPYC, AMD EPYC 9755, Intel Xeon).", "r²SCAN relaxation of a reaction's end in our DFT code, 24 runs (263 atoms): 164 to 784 s each on 16 vCPUs (AMD EPYC, Intel Xeon).", "r²SCAN elastic band in our DFT code, 7 runs (263 atoms): 756 to 2,935 s each on 32 vCPUs (AMD EPYC, Intel Xeon).", "r²SCAN relaxation of a reaction's end in our DFT code (261 atoms): 199 s on 32 vCPUs (AMD EPYC).", "HSE06 relaxation in our DFT code (262 atoms): 30 s on one H200.", "HSE06 single point with a search for lower states in our DFT code (262 atoms): 59 s on one H200.", "HSE06 relaxation of a reaction's end in our DFT code, 2 runs (263 atoms): 331 to 333 s each on 32 vCPUs (AMD EPYC).", "HSE06 elastic band in our DFT code (263 atoms): 153 s on one H100.", "HSE06 single point with a search for lower states in our DFT code, 4 runs (261 to 263 atoms): 56 s each on one H100.", "HSE06 relaxation of a reaction's end in our DFT code (261 atoms): 38 s on one H100.", "HISS single point with a search for lower states in our DFT code, 5 runs (261 to 263 atoms): 71 to 85 s each on one H100.", "r²SCAN displacements of hydrogen in our DFT code, 3 runs (263 atoms): 502 to 685 s each on 16 vCPUs (AMD EPYC, Intel Xeon).", "search of the reaction's routes with the learned potential PET-MAD (263 atoms): 727 s on 16 vCPUs (AMD EPYC)."]}